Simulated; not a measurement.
{"material": "Fdd2 Y₃Ge₅(001) on Fm-3m NdSe(100)", "family": "joints between two conductors", "design": {"substrate": "NdSe", "film": "Y3Ge5", "fit": 1}, "method": "One abrupt interface between two stoichiometric slabs in vacuum, at 0 K, with the film strained to the substrate. Indices are on the axes of each space group's standard setting. Each crystal was relaxed beforehand in r²SCAN+rVV10 in VASP. The learned potential PET-MAD ranked its faces and endings, and with D3 chose the arrangement, and but for magnetic metals and some other magnets set the film's thinning and inner displacements and each slab's far face, which DFT holds as they are. r²SCAN+rVV10 in our DFT code (PAW, 480 eV, dipole correction) relaxed up to 6 Å on each side of the interface, and the same atoms of each slab alone, for up to three pairs of endings. The values are those of the pair with the highest work of separation less the cost of its two cuts, which is the potential's less what the bare slabs gain in DFT.", "check_against_measurements": {"summary": "The works were compared with published values for 30 pairs. The 6 pairs of solid elements, whose values rest on estimated surface energies, were 0.27 J/m² off (root mean square), but the 24 of a metal on a carbide, nitride or boride, mostly measured as liquid drops and then raised by 28% (the median by which the solid metals' calculated surface energies exceed their liquids' measured surface tensions), were 1.3 J/m² too high on average, and their differences hardly beat predicting none (1.15 against 1.26 J/m²). The work functions of 41 faces, nearly all of elements, were 0.31 eV off, and 0.11 eV too low on average. Works between other compounds, and the distance, are unchecked. About a fifth of the library was added after this comparison: most of its magnets, ordered alloys and semimetals, every crystal of over 24 atoms, and those with Pr, Nd or a noble gas.", "properties": {"work of separation": {"bar": "missed, with an error in a change of 1.18 J/m², against a bar of 0.45 and 1.44 for predicting no change", "least_change_taken_as_resolved": "1.45 J/m²"}, "contact potential": {"bar": "missed, with an error in a change of 0.41 eV, against a bar of 0.30 and 0.82 for predicting no change", "least_change_taken_as_resolved": "0.45 eV"}}}, "warnings": ["The 4f electrons of Nd are held in the core, as for a trivalent atom, by pslibrary's PAW files with an added f projector that was set by agreement with VASP.", "Nothing tests how far the two crystals would react in time, or whether this interface could be grown. Other faces, endings or oxygen contents can give very different values."], "caution": "Some of these results are doubtful; see the notes after them.", "substrate": {"formula": "NdSe", "space_group": "Fm-3m", "lattice_lengths_A": [5.956, 5.956, 5.956], "face": "(100)", "cells_in_the_ending": 1, "outer_planes_before_relaxing": "NdSe, NdSe at 3.0 Å", "on_the_relaxed_bare_face": "each element's outermost atom lies at a depth of 0.0 Å for Se and 0.4 Å for Nd", "bare_work_function_eV": 2.48}, "film": {"formula": "Y3Ge5", "space_group": "Fdd2", "lattice_lengths_A": [5.744, 17.311, 13.691], "face": "(001)", "cells_in_the_ending": 1, "outer_planes_before_relaxing": "Ge₂, Ge at 0.5 Å, Y₃ at 1.4 Å, Ge₂ at 2.5 Å", "on_the_relaxed_bare_face": "each element's outermost atom lies at a depth of 0.0 Å for Ge and 1.2 Å for Y", "note": "The lattice lengths are the unstrained crystal's, and the bare levels the strained film's.", "bare_work_function_eV": 4.5}, "fit": "1 cell of Y₃Ge₅(001) on 3 of NdSe(100), with [100] along [001], in 53.2 Å² and 56 atoms; the film is strained by +3.7% and +3.2% in the plane and −1.9% along its normal", "values": {"work_of_separation_J_per_m2": 1.42, "shortest_distance_across_A": 3.06, "contact_potential_eV": 2.02}, "standard_errors": {}, "definitions": {"work_of_separation_J_per_m2": "The energy to part the interface into two relaxed slabs, with the film still strained.", "shortest_distance_across_A": "The shortest distance between an atom of the substrate and one of the film.", "contact_potential_eV": "The film's work function less the substrate's, on the bare faces that join."}, "search": ["the learned potential PET-MAD, with D3's dispersion, relaxed 32 placings, and has a work of separation of 1.38 J/m² for this one", "NdSe ends, before relaxing and in one cell of its face, in NdSe, NdSe at 3.0 Å", "Y₃Ge₅ ends, before relaxing and in one cell of its face, in Ge₂, Ge at 0.5 Å, Y₃ at 1.4 Å, Ge₂ at 2.5 Å", "the potential has no spin, and was given La in place of Nd"], "other_endings": [], "bonding": "shortest distance across 3.06 Å (Ge–Nd, the film's atom first); contacts within 1.17 times their covalent radii and 0.7 Å of both atoms' shortest: Ge–Nd 11.3 per nm² at 3.06–3.11 Å", "structure": {"cell_A": [[4.212, 4.212, 0.0], [-8.423, 4.212, 0.0], [0.0, 0.0, 38.4]], "symbols": "Nd Se Nd Se Nd Se Nd Se Nd Se Nd Se Nd Se Nd Se Nd Se Nd Se Nd Se Nd Se Ge Ge Y Y Y Ge Ge Ge Ge Ge Y Y Y Ge Ge Ge Ge Ge Y Y Y Ge Ge Ge Ge Ge Y Y Y Ge Ge Ge", "substrate_atoms": 24, "positions_from_the_learned_potential_A": [[-2.11, 6.32, 7.17], [-4.21, 4.22, 6.85], [-4.21, 4.21, 10.04], [-2.11, 6.32, 10.08], [-2.11, 6.32, 13.09], [-4.22, 4.21, 13.2], [-4.26, 4.19, 16.8], [-2.13, 6.3, 16.04], [2.1, 2.11, 7.17], [-0.0, 0.01, 6.85], [-0.0, 0.0, 10.04], [2.11, 2.11, 10.08], [-6.31, 6.32, 13.09], [0.01, 0.01, 13.19], [-8.37, 4.23, 16.82], [-6.29, 6.34, 16.04], [-2.11, 2.11, 7.17], [-0.0, 4.22, 6.85], [-0.0, 4.21, 10.04], [-2.11, 2.11, 10.08], [-2.1, 2.11, 13.09], [0.0, 4.21, 13.2], [-0.0, 4.21, 16.71], [-2.11, 2.1, 16.02], [1.99, 2.18, 31.55], [-2.03, 6.2, 31.55], [-4.1, 8.35, 30.5], [-4.37, 4.25, 30.5], [-0.02, 4.19, 30.32], [-2.12, 2.09, 29.72], [-6.15, 6.31, 29.13], [-2.32, 6.29, 29.13], [-4.18, 2.2, 28.11], [-0.07, 1.98, 28.11], [-2.15, 4.18, 27.05], [2.12, 4.21, 27.05], [-6.34, 4.19, 26.97], [-4.23, 6.3, 26.13], [-0.03, 5.73, 25.65], [-0.0, 2.66, 25.65], [-0.05, 0.05, 24.76], [-4.19, 4.13, 24.76], [-6.26, 6.35, 23.71], [-2.19, 6.25, 23.72], [-2.12, 2.09, 23.64], [-0.02, 4.2, 22.76], [-7.77, 4.21, 22.23], [-4.93, 4.18, 22.2], [-2.24, 4.21, 21.46], [2.19, 4.18, 21.47], [-0.0, 6.22, 20.32], [-0.02, 2.16, 20.32], [-4.23, 6.31, 20.24], [-6.32, 4.2, 19.35], [-2.11, 4.16, 19.05], [2.09, 4.24, 19.05]], "relaxed_positions_A": [[-2.11, 6.32, 7.17], [-4.21, 4.22, 6.85], [-4.21, 4.21, 10.04], [-2.11, 6.32, 10.08], [-2.11, 6.32, 13.04], [-4.21, 4.21, 13.14], [-4.28, 4.18, 16.75], [-2.13, 6.29, 15.95], [2.1, 2.11, 7.17], [-0.0, 0.01, 6.85], [-0.0, 0.0, 10.04], [2.11, 2.11, 10.08], [-6.32, 6.31, 13.04], [0.0, -0.0, 13.14], [-8.36, 4.23, 16.76], [-6.3, 6.33, 15.95], [-2.11, 2.11, 7.17], [-0.0, 4.22, 6.85], [-0.0, 4.21, 10.04], [-2.11, 2.11, 10.08], [-2.11, 2.1, 13.04], [-0.0, 4.21, 13.14], [-0.0, 4.2, 16.7], [-2.11, 2.1, 15.93], [1.99, 2.18, 31.42], [-2.03, 6.2, 31.42], [-4.1, 8.35, 30.37], [-4.37, 4.25, 30.37], [-0.02, 4.2, 30.19], [-2.12, 2.09, 29.59], [-6.15, 6.31, 29.0], [-2.32, 6.29, 29.0], [-4.18, 2.2, 27.98], [-0.07, 1.98, 27.99], [-2.15, 4.18, 26.92], [2.12, 4.21, 26.92], [-6.33, 4.2, 26.84], [-4.23, 6.3, 26.0], [-0.02, 5.73, 25.52], [-0.0, 2.66, 25.52], [-0.05, 0.05, 24.63], [-4.19, 4.13, 24.63], [-6.25, 6.36, 23.6], [-2.2, 6.25, 23.6], [-2.12, 2.09, 23.51], [-0.02, 4.2, 22.59], [-7.78, 4.21, 22.12], [-4.91, 4.18, 22.1], [-2.25, 4.21, 21.35], [2.21, 4.18, 21.35], [-0.03, 6.23, 20.22], [0.0, 2.16, 20.22], [-4.22, 6.31, 20.13], [-6.32, 4.2, 19.1], [-2.12, 4.06, 18.92], [2.1, 4.33, 18.92]], "largest_force_eV_per_A": 0.026}, "notes_on_the_results": {"warnings": ["Alone, the slab of Y₃Ge₅ has rearranged, moving an atom of Ge by 1.3 Å. Its bare levels are that slab's, and the work is measured against it."]}, "run_times": ["structure search with the learned potential PET-MAD and D3 (56 atoms): 136 s on 16 vCPUs (AMD EPYC).", "r²SCAN+rVV10 relaxation of a slab in our DFT code, 3 runs (24 to 56 atoms): 35 to 101 s each on 16 vCPUs (AMD EPYC, Intel Xeon).", "r²SCAN+rVV10 single point of a slab in our DFT code, 3 runs (24 to 56 atoms): 24 to 83 s each on 16 vCPUs (AMD EPYC, Intel Xeon)."]}